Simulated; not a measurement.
{"film": "amorphous In–Ga–Zn oxide (In:Ga:Zn = 1:2:1)", "defect": "an oxygen vacancy", "method": "Plane-wave PAW DFT in VASP 6.6.1, with the potentials In_d, Ga_d_GW, Zn, O and H, at 450 eV, in a periodic amorphous cell of about 72 metal atoms, made self-consistent at the one k-point (¼, ¼, ¼). Each run begins with a rough one in PBEsol, which in a charged cell gives a BRMIX warning, as it starts from neutral atoms. Every run is a single point at a structure that r²SCAN relaxed in our DFT code, in a cell that a learned potential had quenched. A defect's structure is a minimum from a search about one site. It needn't be the lowest there, nor its charge the stable one. The cell has one defect for about 100 O, and a uniform background cancels any charge. Its O are matched to the perfect film's by the least movement, which also names any vacant site, and a distance from the defect is from the nearest of that site and its H. r²SCAN and LAK are meta-GGAs, and HSE06 is a screened hybrid. A hyperfine coupling, as ESR or ENDOR sees it, is between the cell's one unpaired electron and a nucleus, with the atoms at rest, scalar relativity and no spin–orbit coupling. It has an isotropic (Fermi contact) part and a dipolar one, and its principal values include both. The core's polarisation is included for O, and left out for the metals. The nuclear g-factors are 5.586 for ¹H, −0.758 for ¹⁷O, 1.231 for ¹¹⁵In, 1.344 for ⁶⁹Ga and 0.350 for ⁶⁷Zn, from PySCF's table. An atom's spin is that within its own sphere, so the atoms' spins add up to less than one, and H's small sphere holds only about 37% of a neutral H atom's. The spread is the share of the atoms over which the spin lies, by the participation ratio of their spins' sizes. The pattern's standard deviation is that in field of all the ESR lines together, resolved splittings included, from the couplings of all the cell's In, Ga and H, taken as those isotopes, over all directions, at a g of 2 and in a much greater field. It isn't one line's width, and where one nucleus gives most of it, ESR may see separate lines. In, Ga and Zn count as bonded to O within 2.65, 2.35 and 2.5 Å, and to H within 2.45, 2.2 and 2.25, and H to O within 1.3.", "film's_making": "The film is modelled by 8 cubic, periodic and stoichiometric cells of 171 atoms, with no surface and no hydrogen of their own. A learned potential cooled each from a melt, at 10 K/ps from 1,900 to 700 K, at no pressure. r²SCAN relaxed the cells to zero pressure, though a cube keeps a shear stress of about 1 GPa, and aged them: it put a vacancy (neutral, and +2) or a proton at each O, or a hydride beside each metal atom, relaxed, undid that and relaxed again, and kept any form that was over 0.04 eV lower with no O–O or metal–metal bond. A wider search can still find lower ones. A sputtered or ALD film isn't made so, and its structure may differ.", "known_errors": "Such a form is almost never the stable one, and many sites have none. Of about 2,100, 99% lay over the mean of the two neighbouring charges in HSE06, and a neutral H atom by 1.7 to 3.2 eV. In eight small radicals in r²SCAN, each element's largest principal values were on average within 3% of those of PySCF with all electrons. In another, whose spin lies in a p orbital of O, r²SCAN's isotropic part there was 50% too large, and HSE06's 4%. At a Zn with spin in its d shell, the core's term that is left out can exceed the isotropic coupling. In six defects' cells in r²SCAN, four k-points moved the largest isotropic coupling by at most 3%, though in three the gap closed, so a larger cell, which wasn't tried, might not hold the electron so. LAK's and HSE06's values are at r²SCAN's structure, and would differ at their own. No second code has repeated a film.", "lab_check": "Against the largest principal values at ten nuclei, of interstitial Zn in ZnSe, H in CaF₂, muonium in MgO and the radicals ZnH, GaO and InO, HSE06's median miss was 5%, with eight within 30%, which passes our bars of 15% and three quarters. r²SCAN's was 5%, and LAK's 6%. But the only Ga and In among them, in GaO and InO, were 46 and 68% too small in HSE06, 30 and 44% in r²SCAN, and 10 and 12% in LAK. We found no measured coupling of a vacancy, or in a film.", "series": "Hyperfine couplings: oxygen vacancies in amorphous In–Ga–Zn oxide (In:Ga:Zn = 1:2:1)", "cell": {"name": "cell 2, site 80", "atoms_with_no_defect": "In18 Ga36 Zn18 O99", "side_Å": 12.88, "film's_density_g/cm³": 5.66}, "charge": "+1", "metals_about_the_vacant_site_in_the_perfect_film": "InGa2", "atoms_within_4_Å_of_the_defect_or_described_below,_by_their_numbers_in_this_cell,_xyz_in_Å": "the vacant site: 0.00 0.00 0.00; In 1: 1.47 -0.85 0.37; O 73: -1.23 0.77 -1.32; Ga 42: -0.04 1.94 -0.56; Ga 39: -1.93 -0.63 -0.16; O 118: -1.28 -2.21 0.63; O 127: -2.22 0.33 1.42; O 117: 1.76 2.36 -0.19; O 103: 1.52 0.72 2.53; O 108: 1.25 -2.76 -0.55; O 137: -0.94 2.95 0.69; O 131: 2.98 -0.61 -1.13; O 109: -2.09 -1.56 -2.00; Ga 29: -0.39 -3.58 -0.26; O 166: -0.59 -1.47 3.34; O 154: 3.24 -1.03 1.52; Ga 40: -1.64 -0.24 -3.39; O 89: 0.04 3.43 -1.78; Zn 62: -2.36 -0.84 2.94; O 95: -3.81 -0.14 -0.67; In 13: -2.78 2.30 1.53; O 115: 2.34 1.43 -2.82; In 12: 2.96 -2.61 -1.79; Ga 31: 1.53 4.15 -0.86", "electrons": "one more than O²⁻, OH⁻, H⁻ and H₂ need", "spin's_spread": {"r²SCAN": 0.028, "LAK": 0.028, "HSE06": 0.024}, "atom_with_the_most_spin_in_its_sphere": {"r²SCAN": "In 1", "LAK": "In 1", "HSE06": "In 1"}, "nuclei,_which_are_any_H_and_the_atoms_with_the_most_spin_or_contact_density": [{"nucleus": "¹¹⁵In of atom 1", "neighbours": "O at 2.12, 2.13 and 2.14 Å; nearest metal In at 3.14 Å", "from_the_defect_Å": 1.74, "in_the_perfect_film": "O at 2.06, 2.08, 2.09, 2.11 and 2.53 Å; nearest metal In at 3.05 Å", "moved_from_there_Å": 0.38, "spin_in_s,_p_and_d": {"r²SCAN": "0.185 0.098 -0.003", "LAK": "0.198 0.104 -0.007", "HSE06": "0.215 0.097 0.000"}, "isotropic_coupling_MHz": {"r²SCAN": 5814, "LAK": 6044, "HSE06": 6124}, "principal_values_MHz": {"r²SCAN": [5719, 5723, 5999], "LAK": [5942, 5946, 6243], "HSE06": [6023, 6028, 6321]}}, {"nucleus": "¹⁷O of atom 108", "neighbours_(and_how_many_O_each_metal_has)": "Ga at 1.85 Å (4 O), In at 2.12 Å (6 O), In at 2.13 Å (3 O)", "from_the_defect_Å": 3.08, "in_the_perfect_film": "Ga at 1.83 Å (4 O), In at 2.09 Å (5 O), In at 2.13 Å (6 O)", "moved_from_there_Å": 0.2, "spin_in_s,_p_and_d": {"r²SCAN": "0.004 0.051 0.000", "LAK": "0.004 0.052 0.000", "HSE06": "0.004 0.052 0.000"}, "isotropic_coupling_MHz": {"r²SCAN": -32.5, "LAK": -34.1, "HSE06": -33.4}, "principal_values_MHz": {"r²SCAN": [-22.1, -22.3, -53.2], "LAK": [-24.2, -24.5, -53.7], "HSE06": [-22.5, -22.8, -54.8]}}, {"nucleus": "¹⁷O of atom 103", "neighbours_(and_how_many_O_each_metal_has)": "Ga at 1.83 Å (5 O), In at 2.08 Å (5 O), In at 2.35 Å (5 O)", "from_the_defect_Å": 3.04, "in_the_perfect_film": "Ga at 1.85 Å (5 O), In at 2.06 Å (5 O), In at 2.26 Å (5 O)", "moved_from_there_Å": 0.07, "spin_in_s,_p_and_d": {"r²SCAN": "0.007 0.040 0.000", "LAK": "0.007 0.045 0.000", "HSE06": "0.007 0.037 0.000"}, "isotropic_coupling_MHz": {"r²SCAN": -63.4, "LAK": -65.8, "HSE06": -64.2}, "principal_values_MHz": {"r²SCAN": [-55.5, -55.8, -79.0], "LAK": [-57.6, -57.9, -81.8], "HSE06": [-56.6, -56.8, -79.1]}}, {"nucleus": "⁶⁹Ga of atom 42", "neighbours": "O at 1.83, 1.84, 1.89 and 1.92 Å; nearest metal Ga at 2.73 Å", "from_the_defect_Å": 2.02, "in_the_perfect_film": "O at 1.85, 1.89, 1.91, 1.93 and 2.09 Å; nearest metal Ga at 2.85 Å", "moved_from_there_Å": 0.18, "spin_in_s,_p_and_d": {"r²SCAN": "0.003 0.006 0.007", "LAK": "0.001 0.003 0.007", "HSE06": "0.003 0.007 0.007"}, "isotropic_coupling_MHz": {"r²SCAN": 60.4, "LAK": 28.4, "HSE06": 50.7}, "principal_values_MHz": {"r²SCAN": [51.9, 54.5, 75.0], "LAK": [20.0, 22.1, 43.2], "HSE06": [42.2, 44.6, 65.3]}}, {"nucleus": "⁶⁹Ga of atom 31", "neighbours": "O at 1.81, 1.85, 1.90 and 1.92 Å; nearest metal Ga at 2.73 Å", "from_the_defect_Å": 4.51, "in_the_perfect_film": "O at 1.81, 1.85, 1.87 and 1.90 Å; nearest metal Ga at 2.85 Å", "moved_from_there_Å": 0.08, "spin_in_s,_p_and_d": {"r²SCAN": "0.002 0.002 0.001", "LAK": "0.002 0.002 0.001", "HSE06": "0.002 0.002 0.001"}, "isotropic_coupling_MHz": {"r²SCAN": 46.2, "LAK": 41.3, "HSE06": 39.4}, "principal_values_MHz": {"r²SCAN": [44.5, 44.6, 49.4], "LAK": [39.5, 39.6, 45.0], "HSE06": [37.8, 38.0, 42.5]}}, {"nucleus": "¹¹⁵In of atom 12", "neighbours": "O at 2.10, 2.12, 2.16, 2.19, 2.20 and 2.23 Å; nearest metal Ga at 2.92 Å", "from_the_defect_Å": 4.33, "in_the_perfect_film": "O at 2.10, 2.13, 2.16, 2.16, 2.18 and 2.21 Å; nearest metal Ga at 2.88 Å", "moved_from_there_Å": 0.14, "spin_in_s,_p_and_d": {"r²SCAN": "0.002 -0.001 0.001", "LAK": "0.002 -0.001 0.001", "HSE06": "0.002 -0.001 0.001"}, "isotropic_coupling_MHz": {"r²SCAN": 58.3, "LAK": 44.6, "HSE06": 53.0}, "principal_values_MHz": {"r²SCAN": [57.9, 58.3, 58.8], "LAK": [44.1, 44.4, 45.2], "HSE06": [52.5, 53.0, 53.6]}}], "ESR_pattern's_standard_deviation_mT": {"whole": {"r²SCAN": 596.8, "LAK": 620.4, "HSE06": 628.6}, "without_the_nucleus_that_adds_most": {"r²SCAN": 10.8, "LAK": 7.6, "HSE06": 9.0}}, "run_times": ["r²SCAN single point with spin, and hyperfine couplings, in VASP (170 atoms): 2,522 s on 16 vCPUs (AMD EPYC).", "LAK single point with spin, and hyperfine couplings, in VASP (170 atoms): 2,427 s on 16 vCPUs (Intel Xeon).", "HSE06 single point with spin, and hyperfine couplings, in VASP (170 atoms): 4,451 s on 32 vCPUs (AMD EPYC)."]}